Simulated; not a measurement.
{"material": "amorphous Si₀.₉Al₀.₁O₁.₉₅ on 4H-SiC", "family": "amorphous insulators on GaN and silicon carbide", "design": {"channel": "4H-SiC", "host": "Si", "guest": "Al", "share": 0.1, "nitrogen": 0}, "what": "one cell of amorphous Si₀.₉Al₀.₁O₁.₉₅", "formula": "Al4O78Si36", "method": "Quenched from the melt with the learned potential PET-MAD, which also gave the vibrations, and relaxed with its cell in r²SCAN (our DFT code). The gap with vibrations is from one snapshot, so its difference from the gap at rest is noisy. A gap is at Γ. It passes over one filled level for every 20 anions, and up to as many empty ones that are spread over fewer than ten atoms. The optical permittivity is from r²SCAN in VASP.", "check_against_measurements": {"summary": "Barriers for holes were compared with 18 photoemission values from three groups, mostly of simple oxides on GaN. A change of insulator within one group's values was 0.63 eV off, against 1.03 eV for predicting no change, but among the metal oxides alone it was hardly better than predicting no change. Barriers for electrons failed the same check (1.6 eV off, no better than no change), and oxynitrides, the interface's own dipole and the other properties are unchecked.", "properties": {"barrier for holes": {"bar": "missed, with an error in a change of 0.63 eV, where 0.5 was allowed and predicting no change gives 1.03", "least_change_taken_as_resolved": "0.65 eV"}}, "failed": {"barrier for electrons": "an error in a change of 1.63 eV, against a bar of 0.50 and 1.60 for predicting no change"}}, "known_limit": "Against 12 measured cases on GaN and SiC, ten of this method's conduction edges were within about 0.8 eV, as often high as low. MgO's was about 3 eV too low, and that of an oxide of Al and Ti 1.5 eV too high. So a change in the barrier for electrons between insulators was no better than predicting none.", "caveats": ["By our own rule, a cell is partly crystallised if its cations' strongest Bragg peak is over half a perfect crystal's. Glassy ones have 0.15 to 0.4 of it, and some lie between.", "The hybrid's gaps of these glasses can miss those of real films by about 2 eV either way. Silica's is 9.9 eV against a measured 8.9 (Afanas'ev and Stesmans, 2000), and MgO's barriers on GaN are 2.3 eV for holes and 0.1 for electrons, against a measured 1.2 and 2.8 (Supardan and colleagues, 2019)."], "quench_ps": 13.8, "partly_crystallised": false, "density_g_cm3": 2.317, "optical_permittivity_zz": 2.212, "gap_ev": {"r2scan": 5.45, "hse06": 6.563, "dielectric_dependent_pbe0": 9.453, "dielectric_dependent_pbe0_with_vibrations": 8.879}, "cations": {"Al": {"anions_around": 4.0, "median_bond_angstrom": 1.753}, "Si": {"anions_around": 4.0, "median_bond_angstrom": 1.62}}, "largest_force_left_ev_angstrom": 0.035, "structure_from_learned_potential": {"lattice_angstrom": [[11.946, 0.0, 0.0], [0.0, 11.946, 0.0], [0.0, 0.0, 11.946]], "sites_fractional": [["O", 0.6511, 0.8832, 0.3936], ["Si", 0.0747, 0.7574, 0.6676], ["O", 0.3919, 0.0413, 0.9836], ["O", 0.7532, 0.3634, 0.224], ["Si", 0.5145, 0.554, 0.4132], ["O", 0.9993, 0.4681, 0.6948], ["Si", 0.679, 0.5467, 0.7795], ["O", 0.6062, 0.7517, 0.1795], ["O", 0.7167, 0.653, 0.8689], ["Al", 0.8293, 0.6134, 0.9792], ["O", 0.169, 0.9734, 0.0773], ["O", 0.1979, 0.1534, 0.901], ["O", 0.3556, 0.6169, 0.6825], ["O", 0.1788, 0.7725, 0.7594], ["O", 0.1498, 0.6598, 0.6017], ["O", 0.919, 0.2181, 0.3301], ["O", 0.0895, 0.8129, 0.1959], ["O", 0.8088, 0.3836, 0.4303], ["Si", 0.6253, 0.9272, 0.6763], ["Si", 0.0569, 0.0147, 0.6232], ["O", 0.1234, 0.1783, 0.3189], ["O", 0.4379, 0.795, 0.0575], ["O", 0.5713, 0.5807, 0.7071], ["O", 0.3757, 0.5642, 0.1238], ["O", 0.5478, 0.2298, 0.7023], ["Si", 0.5985, 0.1399, 0.7881], ["Si", 0.503, 0.1058, 0.0184], ["O", 0.8139, 0.2951, 0.0154], ["Si", 0.6205, 0.7838, 0.4881], ["Al", 0.5712, 0.0011, 0.3374], ["O", 0.5463, 0.6847, 0.4356], ["Si", 0.3389, 0.4458, 0.0646], ["O", 0.1184, 0.2805, 0.721], ["Al", 0.8049, 0.8455, 0.4119], ["Si", 0.7453, 0.4482, 0.3292], ["O", 0.4015, 0.5429, 0.3397], ["O", 0.1886, 0.9688, 0.3136], ["Si", 0.8769, 0.6615, 0.2358], ["O", 0.9206, 0.0637, 0.6682], ["Si", 0.8916, 0.1858, 0.0319], ["O", 0.7568, 0.9115, 0.1734], ["O", 0.1389, 0.6701, 0.0296], ["O", 0.7117, 0.002, 0.605], ["Si", 0.5535, 0.4621, 0.9694], ["O", 0.614, 0.3922, 0.0659], ["Si", 0.651, 0.7786, 0.8668], ["O", 0.2829, 0.105, 0.463], ["Si", 0.1125, 0.685, 0.1634], ["O", 0.4177, 0.2609, 0.5324], ["Si", 0.7083, 0.0382, 0.1496], ["Si", 0.342, 0.6172, 0.2442], ["O", 0.0037, 0.0238, 0.2238], ["O", 0.1759, 0.5691, 0.814], ["O", 0.5405, 0.5973, 0.989], ["O", 0.4271, 0.416, 0.9646], ["Si", 0.424, 0.274, 0.6664], ["Si", 0.48, 0.8127, 0.1858], ["O", 0.7979, 0.5031, 0.0585], ["O", 0.7952, 0.5318, 0.7146], ["O", 0.4795, 0.5015, 0.531], ["O", 0.7487, 0.7523, 0.5137], ["O", 0.8112, 0.178, 0.5149], ["Si", 0.3677, 0.2289, 0.185], ["O", 0.1429, 0.0648, 0.7108], ["O", 0.9873, 0.3084, 0.5357], ["O", 0.3937, 0.7403, 0.2594], ["O", 0.5566, 0.8451, 0.5929], ["O", 0.9309, 0.5845, 0.8827], ["O", 0.3234, 0.2046, 0.7249], ["O", 0.3362, 0.3598, 0.1645], ["Si", 0.1979, 0.178, 0.7706], ["Si", 0.8237, 0.0505, 0.5529], ["Si", 0.8689, 0.1572, 0.7816], ["O", 0.8143, 0.0953, 0.0914], ["O", 0.2657, 0.1591, 0.1386], ["O", 0.3322, 0.6559, 0.9206], ["O", 0.6964, 0.8257, 0.9832], ["O", 0.6694, 0.0846, 0.2681], ["O", 0.6965, 0.8481, 0.7626], ["Si", 0.9254, 0.5684, 0.7486], ["Si", 0.4036, 0.1638, 0.4376], ["O", 0.5573, 0.1721, 0.9108], ["Si", 0.2292, 0.6489, 0.7156], ["Si", 0.7129, 0.8015, 0.115], ["O", 0.2068, 0.627, 0.243], ["O", 0.9959, 0.619, 0.1903], ["O", 0.2218, 0.4719, 0.0022], ["O", 0.4182, 0.4049, 0.7083], ["O", 0.5181, 0.7629, 0.8606], ["O", 0.0779, 0.0558, 0.4975], ["O", 0.608, 0.0276, 0.0588], ["O", 0.8999, 0.2774, 0.7334], ["O", 0.9243, 0.1401, 0.9042], ["O", 0.6362, 0.4471, 0.8602], ["O", 0.3954, 0.2223, 0.3167], ["Si", 0.8855, 0.273, 0.4496], ["Si", 0.1711, 0.0758, 0.396], ["Al", 0.2528, 0.0785, 0.0178], ["Si", 0.4537, 0.5256, 0.6592], ["O", 0.5556, 0.015, 0.751], ["O", 0.9938, 0.2125, 0.1189], ["O", 0.4812, 0.1974, 0.1162], ["O", 0.4877, 0.9341, 0.2373], ["O", 0.6189, 0.4843, 0.362], ["O", 0.9596, 0.6914, 0.6987], ["O", 0.871, 0.9642, 0.4644], ["Si", 0.1167, 0.9465, 0.197], ["Si", 0.0095, 0.159, 0.2457], ["O", 0.8158, 0.7057, 0.1087], ["O", 0.7368, 0.1381, 0.7833], ["Si", 0.4516, 0.6998, 0.9637], ["Si", 0.7469, 0.3852, 0.091], ["Si", 0.2116, 0.5939, 0.9435], ["Si", 0.006, 0.3353, 0.6691], ["O", 0.0422, 0.8803, 0.6229], ["O", 0.8093, 0.5629, 0.2951], ["O", 0.5015, 0.0724, 0.4412], ["O", 0.874, 0.7705, 0.3104]]}, "structure_after_r2scan": {"lattice_angstrom": [[11.898, 0.209, 0.017], [0.209, 12.076, -0.285], [0.017, -0.285, 11.819]], "sites_fractional": [["O", 0.6449, 0.8816, 0.3943], ["Si", 0.0692, 0.7554, 0.6644], ["O", 0.3945, 0.0451, 0.9844], ["O", 0.7685, 0.3659, 0.2194], ["Si", 0.5171, 0.5556, 0.414], ["O", 0.0004, 0.4641, 0.6897], ["Si", 0.6808, 0.5429, 0.7764], ["O", 0.6088, 0.7578, 0.1771], ["O", 0.7166, 0.6502, 0.8673], ["Al", 0.8324, 0.6099, 0.9764], ["O", 0.1739, 0.9743, 0.0738], ["O", 0.1937, 0.1518, 0.9043], ["O", 0.3557, 0.6196, 0.6727], ["O", 0.1708, 0.7678, 0.7601], ["O", 0.1478, 0.6586, 0.593], ["O", 0.9072, 0.2078, 0.3327], ["O", 0.0877, 0.8149, 0.1852], ["O", 0.8047, 0.3833, 0.4336], ["Si", 0.6264, 0.9303, 0.6819], ["Si", 0.0563, 0.0111, 0.623], ["O", 0.1156, 0.1731, 0.324], ["O", 0.4324, 0.7938, 0.0583], ["O", 0.5689, 0.576, 0.7097], ["O", 0.3816, 0.5631, 0.1233], ["O", 0.5422, 0.2325, 0.7124], ["Si", 0.5975, 0.1458, 0.7965], ["Si", 0.5044, 0.1067, 0.0243], ["O", 0.8141, 0.2881, 0.009], ["Si", 0.6177, 0.7869, 0.49], ["Al", 0.5686, 0.0019, 0.3388], ["O", 0.5459, 0.6842, 0.4447], ["Si", 0.3459, 0.4452, 0.0617], ["O", 0.1141, 0.2753, 0.7242], ["Al", 0.8007, 0.8464, 0.4138], ["Si", 0.7529, 0.4503, 0.3285], ["O", 0.4022, 0.55, 0.3418], ["O", 0.191, 0.9665, 0.308], ["Si", 0.88, 0.6573, 0.2358], ["O", 0.9195, 0.0678, 0.6669], ["Si", 0.8909, 0.1792, 0.0324], ["O", 0.7638, 0.9118, 0.1725], ["O", 0.1409, 0.6659, 0.0229], ["O", 0.7122, 0.0015, 0.6114], ["Si", 0.5607, 0.4637, 0.967], ["O", 0.6239, 0.406, 0.0687], ["Si", 0.6522, 0.7772, 0.8655], ["O", 0.2782, 0.1065, 0.4641], ["Si", 0.1144, 0.686, 0.158], ["O", 0.4067, 0.2635, 0.5409], ["Si", 0.7107, 0.037, 0.1522], ["Si", 0.3466, 0.6227, 0.2445], ["O", 0.0018, 0.0202, 0.2197], ["O", 0.182, 0.5646, 0.8031], ["O", 0.5421, 0.5981, 0.9846], ["O", 0.4385, 0.4114, 0.9628], ["Si", 0.4179, 0.2776, 0.6757], ["Si", 0.4793, 0.8151, 0.186], ["O", 0.8158, 0.4972, 0.0505], ["O", 0.7957, 0.5311, 0.7055], ["O", 0.4875, 0.4946, 0.5272], ["O", 0.7478, 0.7579, 0.5151], ["O", 0.7991, 0.1791, 0.5199], ["Si", 0.362, 0.2348, 0.1899], ["O", 0.1454, 0.0626, 0.7084], ["O", 0.9794, 0.2956, 0.5392], ["O", 0.4009, 0.7422, 0.2623], ["O", 0.5531, 0.8537, 0.596], ["O", 0.9338, 0.5895, 0.8756], ["O", 0.3214, 0.2092, 0.7353], ["O", 0.336, 0.3638, 0.1614], ["Si", 0.1958, 0.1759, 0.774], ["Si", 0.8183, 0.0531, 0.5546], ["Si", 0.8679, 0.161, 0.7842], ["O", 0.8121, 0.0959, 0.0929], ["O", 0.2613, 0.1663, 0.1404], ["O", 0.3358, 0.652, 0.9146], ["O", 0.7006, 0.8247, 0.9828], ["O", 0.6686, 0.0809, 0.2744], ["O", 0.6958, 0.8463, 0.7636], ["Si", 0.9251, 0.5694, 0.7402], ["Si", 0.3947, 0.1687, 0.4406], ["O", 0.5592, 0.1772, 0.9234], ["Si", 0.2269, 0.6471, 0.7078], ["Si", 0.7169, 0.8024, 0.1149], ["O", 0.2111, 0.6371, 0.2407], ["O", 0.0017, 0.6195, 0.1869], ["O", 0.2318, 0.4708, 0.9925], ["O", 0.4139, 0.411, 0.7104], ["O", 0.519, 0.7631, 0.8604], ["O", 0.0765, 0.0454, 0.4961], ["O", 0.6094, 0.0254, 0.0611], ["O", 0.8977, 0.2807, 0.7435], ["O", 0.9262, 0.1307, 0.9027], ["O", 0.646, 0.4449, 0.8569], ["O", 0.381, 0.2324, 0.3246], ["Si", 0.8748, 0.2677, 0.4538], ["Si", 0.1681, 0.072, 0.3963], ["Al", 0.2526, 0.08, 0.0189], ["Si", 0.4537, 0.5233, 0.6562], ["O", 0.5576, 0.0209, 0.7608], ["O", 0.9911, 0.2071, 0.1221], ["O", 0.4806, 0.1962, 0.1289], ["O", 0.4825, 0.9378, 0.2376], ["O", 0.6238, 0.4907, 0.353], ["O", 0.9557, 0.6892, 0.6903], ["O", 0.8661, 0.9657, 0.4617], ["Si", 0.1181, 0.9449, 0.1905], ["Si", 0.0037, 0.1536, 0.2473], ["O", 0.8157, 0.6997, 0.1092], ["O", 0.7355, 0.1465, 0.7861], ["Si", 0.4522, 0.6998, 0.9593], ["Si", 0.7576, 0.3883, 0.0866], ["Si", 0.2176, 0.5893, 0.9345], ["Si", 0.0016, 0.3307, 0.6724], ["O", 0.0376, 0.8791, 0.6254], ["O", 0.8205, 0.5601, 0.298], ["O", 0.4971, 0.08, 0.4417], ["O", 0.8723, 0.7682, 0.3113]]}, "run_times": ["r²SCAN and HSE06 on the channel's crystal in our DFT code (8 atoms): 8 s on 16 vCPUs (Intel Xeon).", "melt, quench and vibrations of the glass with PET-MAD, 6 runs (118 atoms): 2,426 to 2,746 s each on 4 vCPUs (AMD EPYC).", "r²SCAN relaxation of the glass in our DFT code, 6 runs (118 atoms): 82 to 181 s each on 16 vCPUs (AMD EPYC, Intel Xeon).", "levels of the glass in our DFT code, once with HSE06 and twice with dielectric-dependent PBE0, 6 runs (118 atoms): 219 to 574 s each on 16 vCPUs (AMD EPYC, Intel Xeon).", "melt and quench of the insulator on the channel with PET-MAD, 10 runs (289 atoms): 1,073 to 1,762 s each on 16 vCPUs (AMD EPYC).", "r²SCAN relaxation of the stack in our DFT code, 10 runs (385 atoms): 147 to 280 s each on 16 vCPUs (AMD EPYC)."]}